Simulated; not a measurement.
{"formula": "HfZrTiNb", "space_group": "P4mm", "property": "relaxed structure and formation energy", "method": {"name": "r²SCAN", "program": "dft", "known_error": "On alloys and other crystals with few anions or none in our tests, it missed measured formation enthalpies by 0.05 eV per atom and volumes by 1.5% on average. Its competing phases and elements may have used any of our builds. Put on one zero, their energies agreed within 0.13 meV per atom in nine of ten, but about one magnetic run in fifty ended in another state."}, "notes": ["A learned potential took the relaxation's first steps, and DFT finished it. No distortion of lower symmetry was looked for, except any that an order of spins or orbitals brings, so the crystal may be unstable against one.", "The values with spin–orbit coupling rest on a further run, with no atom moved. All the others leave it out.", "The hull is built from a list of measured and predicted phases of these elements, in the same method. Most of those were relaxed by a learned potential and then loosely by DFT, which in a few left the potential's cell as it was.", "In our tests the cohesive energies of 22 transition metals missed by 0.4 eV per atom on average, and a compound carries its elements' errors in proportion.", "The states at the Fermi level are averaged over about 0.1 eV.", "Our list of phases has no other structure of this formula, so none was compared."], "structure": {"cell": {"a": 3.458, "c": 6.798}, "sites": [["Hf", "1a", 0, 0, 0], ["Zr", "1b", 0.5, 0.5, 0.2905], ["Ti", "1b", 0.5, 0.5, 0.7332], ["Nb", "1a", 0, 0, 0.5624]], "relaxed_in": "r²SCAN", "before_relaxation": {"source": "a calculated one from the Alexandria database", "space_group": "P4mm", "cell": {"a": 3.383, "c": 7.031}, "sites": [["Hf", "1a", 0, 0, 0], ["Zr", "1b", 0.5, 0.5, 0.2902], ["Ti", "1b", 0.5, 0.5, 0.7415], ["Nb", "1a", 0, 0, 0.5464]]}}, "values": {"formation_energy_eV_per_atom": 0.088, "energy_above_hull_meV_per_atom": 105, "cohesive_energy_eV_per_atom": 5.7, "band_gap_eV": 0.0, "states_at_fermi_level_per_eV_per_atom": 1.26, "unenhanced_sommerfeld_coefficient_mJ_per_K2_per_mol_of_atoms": 2.96, "density_g_per_cm3": 8.39, "volume_Å3_per_atom": 20.32, "magnetic_order": "none", "formation_energy_with_spin_orbit_eV_per_atom": 0.084, "band_gap_with_spin_orbit_eV": 0.0, "states_at_fermi_level_with_spin_orbit_per_eV_per_atom": 1.25, "dimensions_of_bonding": 3, "is_polar": true, "nearest_neighbours_Å": {"Ti–Nb": 2.71, "Hf–Nb": 2.97, "Zr–Ti": 3.01}, "neighbours": {"Hf": "1 Nb at 2.97 Å, 4 Ti at 3.04 Å, 4 Zr at 3.14 Å and 4 Hf at 3.46 Å", "Zr": "1 Ti at 3.01 Å, 4 Nb at 3.07 Å, 4 Hf at 3.14 Å and 4 Zr at 3.46 Å", "Ti": "4 Nb at 2.71 Å, 1 Zr at 3.01 Å, 4 Hf at 3.04 Å and 4 Ti at 3.46 Å", "Nb": "4 Ti at 2.71 Å, 1 Hf at 2.97 Å, 4 Zr at 3.07 Å and 4 Nb at 3.46 Å"}, "lowest_mixture_of_other_formulas": [{"formula": "HfTi2", "space_group": "P6/mmm", "share_of_atoms": 0.375, "formation_energy_eV_per_atom": -0.017, "structure_is_from": "OQMD"}, {"formula": "HfZr2", "space_group": "P6/mmm", "share_of_atoms": 0.375, "formation_energy_eV_per_atom": -0.03, "structure_is_from": "OQMD"}, {"formula": "Nb", "share_of_atoms": 0.25}], "energy_above_that_mixture_meV_per_atom": 105}, "notes_on_the_results": {"notes": ["The formation energy is relative to hcp Hf, ω-Zr (lower in r²SCAN than its usual form), ω-Ti (lower in r²SCAN than its usual form) and bcc Nb.", "No lower state came from starting with parallel or opposed spins. The first, coarse run had moments, which died in the relaxation."]}, "run_times": {"relaxation_and_ground_state": ["The learned potential PET-MAD, first guess at the structure, which DFT may not use (4 atoms): 20 s on 4 vCPUs (AMD EPYC).", "r²SCAN single point, 19 runs: from 11 s (4 atoms, 384 k-points, light settings) to 76 s (8 atoms, 250 k-points, spin-polarised, light settings) on 4 vCPUs (Intel Xeon), summing to 7.3 min.", "r²SCAN relaxation, 2 runs (4 atoms, 486 k-points, spin-polarised, 12 steps): 82 s to 1.7 min each on 4 vCPUs (Intel Xeon).", "r²SCAN relaxation (4 atoms, 2,560 k-points, 6 steps): 12 s on 16 vCPUs (AMD EPYC).", "r²SCAN single point with band energies (4 atoms, 512 k-points, bands at 256 k-points): 31 s on 4 vCPUs (Intel Xeon).", "r²SCAN single point with density of states (4 atoms, 1,728 k-points): 38 s on 4 vCPUs (Intel Xeon).", "r²SCAN+SOC single point with density of states (4 atoms, 1,728 k-points): 48 s on 16 vCPUs (Intel Xeon).", "Together these used 63 vCPU-minutes."]}}